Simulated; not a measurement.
{"formula": "Na7H5O", "space_group": "Cmcm", "property": "band gap", "method": {"name": "HSE06, without phonons or spin–orbit coupling, but for the values that name the coupling", "program": "dft", "known_error": "In our tests on 150 semiconductors to which it gave 1 to 4 eV, HSE06 missed the measured gap by 0.3 eV on average, and was up to about 1 eV too narrow in ionic ones."}, "notes": ["HSE06's band edges were sought on its k-mesh, at points where the ground state's bands lie at or near their edges, and where its own levels pointed to a narrower gap. So a place that symmetry doesn't fix is usually taken from those bands, and is only rough.", "Coordinates of k are in the reciprocal axes of the conventional cell."], "values": {"band_gap_eV": 3.82, "gap_type": "direct", "valence_top_at": "near k = (0, 0.5, 0)", "conduction_bottom_at": "near k = (0, 0.5, 0)", "least_direct_gap_eV": 3.82, "band_gap_with_spin_orbit_eV": 3.82}, "structure": {"cell": {"a": 3.346, "b": 11.198, "c": 19.392}, "sites": [["Na", "4c", 0, 0.4311, 0.25], ["Na", "8f", 0, 0.0923, 0.6144], ["Na", "8f", 0, 0.198, 0.1828], ["Na", "8f", 0, 0.3654, 0.5367], ["O", "4c", 0, 0.7961, 0.25], ["H", "4a", 0, 0, 0], ["H", "8f", 0, 0.2746, 0.0737], ["H", "8f", 0, 0.4577, 0.6493]], "relaxed_in": "r²SCAN", "starting_structure": "a calculated one from the Alexandria database"}, "ground_state": {"method": "r²SCAN", "program": "dft", "energy_above_hull_meV_per_atom": 35, "band_gap_eV": 2.99, "magnetic_order": "none"}, "notes_on_the_results": {"notes": ["The valence bands are as high at the zone-boundary point k = (0, 1, 0), to within 0.01 eV.", "Spin–orbit coupling doesn't change the gap in r²SCAN on this structure, and so is taken not to change HSE06's."]}, "run_times": {"this_property": ["HSE06 single point with band energies (26 atoms, 40 k-points, bands at 6 k-points): 33 s on 16 vCPUs (Intel Xeon).", "r²SCAN+SOC single point with band energies (26 atoms, 40 k-points, with a search for the band edges over many further k-points): 20 s on 16 vCPUs (Intel Xeon).", "Together these used 14 vCPU-minutes.", "Of these, the runs added for a study of the band edges with spin–orbit coupling (methods run: r²SCAN+SOC) used 5.3 vCPU-minutes.", "A calculation may also rest on runs that weren't added for it."]}}